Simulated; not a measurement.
{"formula": "BaMg5As4", "space_group": "P-3m1", "property": "electric field gradients and quadrupole couplings", "method": {"name": "r²SCAN", "program": "dft", "known_error": "In our tests on 74 crystals, 83 quadrupole couplings of various elements lay typically 10% from the measured ones, and within 25% four times in five, though small ones can be far off."}, "notes": ["The gradients are for atoms at rest. Vzz is the tensor's principal value of largest size. A coupling is the size of eQVzz/h, for the isotope's tabulated quadrupole moment Q (Stone, IAEA, INDC(NDS)-0833, 2021). A site's number counts its element's sites in the structure's order.", "The remaining notes are on the crystal's structure and ground state.", "The gap in r²SCAN is typically 20 to 30% too narrow, by our tests."], "structure": {"cell": {"a": 4.373, "c": 14.499}, "sites": [["Ba", "1a", 0, 0, 0], ["Mg", "1b", 0, 0, 0.5], ["Mg", "2d", "1/3", "2/3", 0.2051], ["Mg", "2d", "1/3", "2/3", 0.6627], ["As", "2d", "1/3", "2/3", 0.3931], ["As", "2d", "1/3", "2/3", 0.8507]], "relaxed_in": "r²SCAN", "starting_structure": "a calculated one, made by putting other elements into a structure from the Materials Project or the Crystallography Open Database and relaxing it with the learned potential PET-OMat"}, "values": {"sites": {"Ba": {"Vzz_1e21_V_per_m2": -6.42, "asymmetry": 0.0, "isotope": "137Ba", "quadrupole_coupling_size_MHz": 36.6, "highest_NQR_line_MHz": 18.3}, "Mg1": {"Vzz_1e21_V_per_m2": 0.13, "asymmetry": 0.0, "isotope": "25Mg", "quadrupole_coupling_size_MHz": 0.625, "highest_NQR_line_MHz": 0.188}, "Mg2": {"Vzz_1e21_V_per_m2": 0.185, "asymmetry": 0.0, "isotope": "25Mg", "quadrupole_coupling_size_MHz": 0.891, "highest_NQR_line_MHz": 0.267}, "Mg3": {"Vzz_1e21_V_per_m2": 0.26, "asymmetry": 0.0, "isotope": "25Mg", "quadrupole_coupling_size_MHz": 1.26, "highest_NQR_line_MHz": 0.379}, "As1": {"Vzz_1e21_V_per_m2": -1.05, "asymmetry": 0.0, "Vzz_axis": "along c (towards a neighbouring Mg)", "isotope": "75As", "quadrupole_coupling_size_MHz": 7.92, "highest_NQR_line_MHz": 3.96}, "As2": {"Vzz_1e21_V_per_m2": 1.39, "asymmetry": 0.0, "Vzz_axis": "along c (towards a neighbouring Mg)", "isotope": "75As", "quadrupole_coupling_size_MHz": 10.4, "highest_NQR_line_MHz": 5.22}}}, "ground_state": {"method": "r²SCAN", "program": "dft", "energy_above_hull_meV_per_atom": 27, "magnetic_order": "none"}, "notes_on_the_results": {"notes": ["By Löwdin's projections, As1's p orbital along the axis of Vzz holds 1.67 electrons, and the two across it 1.67 each on average; As2's p orbital along the axis of Vzz holds 1.55 electrons, and the two across it 1.57 each on average. These counts move charge from anions to cations, so they compare only between sites with like neighbours, and to about 0.03 electron. In our tests an imbalance of under 0.2 electron followed the gradient poorly."]}, "run_times": {"this_property": ["r²SCAN single point with electric field gradients (10 atoms, 225 k-points): 12 s on 4 vCPUs (AMD EPYC).", "r²SCAN single point (10 atoms, 225 k-points): 14 s on 4 vCPUs (AMD EPYC).", "Together these used 1.7 vCPU-minutes."]}}